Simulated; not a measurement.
{"molecule": "CrMe2", "what": "How dimethylchromium ionises, takes up an electron and breaks into ions, in the gas", "formula": "C2H6Cr", "ligands": {"Me": "methyl"}, "about": "Each species is calculated as one molecule in vacuum, in its lowest form found. Molecules are chosen to fill series, and some have never been made.", "series": ["The ions of MMe2, in the gas", "The ions of CrX2, in the gas", "Ions by the loss of Me from MMe2, in the gas", "Ions by the loss of X from CrX2, in the gas"], "method": {"program": "PySCF 2.15.1, with density fitting. Our own code converges most of its orbitals, by direct minimisation, moves the atoms, and does some of its sums in a faster order.", "structures": "Relaxed in ωB97X-D3(BJ) and def2-TZVP (def2-SVP on C and H past 12 atoms), with core potentials beyond Kr, and with diffuse s and p functions for an anion. Differences of its forces gave the harmonic vibrations. Hirshfeld's charges and spins rest on spherical, spin-restricted Hartree–Fock atoms in their ground configurations, with fractional fillings.", "search": "A neutral's shapes, conformers and spins were searched with the learned potential OrbMol-v2, and then with DFT. Each ion was relaxed in its likely spins, first in def2-SVP, from the neutral's structure, from forms that the potential proposed and, with up to 8 atoms, from stretched and bent ones. It's the lowest form that any start reached, even if its bonds changed. Other isomers weren't searched for, and may lie lower.", "energies": "Differences of single points on those structures, with all electrons and scalar relativity (X2C), in x2c-TZVPPall with diffuse s, p and d functions (on H, x2c-TZVPall with a diffuse s). Each electronic state is the lowest found in ωB97X-D3(BJ), and the other methods start from it. Open shells are unrestricted, and so is a singlet where that was found to lower it. The main method is ωB97M-V, whose VV10 term is added after convergence, and B2GP-PLYP is a double hybrid. Each species has the spin that is lowest in ωB97M-V, unless all three other functionals put another lower. PBE0, and r²SCAN more so, tend to spread a hole or an extra electron too widely, which makes such ions too stable. An anion counts only if it holds its electron, in ωB97M-V and at its own structure, since the energy of one that doesn't depends on the basis.", "CCSD(T)": "On BHandHLYP's determinant of the same state, in x2c-QZVPPall with diffuse s to f functions (on H, x2c-TZVPPall with diffuse s and p). The empty orbitals are cut to the natural ones with fillings over about 10⁻⁴, and MP2 adds the rest. The valence is correlated, with the outer core of groups 1 to 12 and the filled d shell of groups 13 and 14. It isn't extrapolated to a complete basis.", "shared_terms": "Every method's value includes the same spin–orbit shift, from two-component X2C with Boettger's screening, in a split-valence basis, with 30% exact and 70% non-collinear Slater exchange, whose spin part is scaled where a transition metal's spin would otherwise change. In tests that scaling itself lowered a state by up to 0.14 eV (2% of an ionisation energy), and which states had it isn't recorded. The shift can also miss much of a degenerate level's lowering, which matters most in small radicals of heavy metals. Adiabatic values and thresholds are for 0 K, with the same unscaled zero-point energies. Vertical ones have none. An affinity is positive where the anion lies below the neutral.", "neutrals_whose_search_was_refined_in_PBE0-D3(BJ)_in_dft": ["CH3"]}, "checks_against_measurements": ["On 24 measured vertical ionisation energies of transition metals' compounds (d⁰ and d¹⁰ halides and oxides, metallocenes and two carbonyls), ωB97M-V is off by a mean of 0.22 eV (2.3%), which passes the limit of 5% that was set beforehand, as do its trends. It had no case like this one, so this counts as unchecked.", "On 23 measured adiabatic ionisation energies of transition metals' compounds (small oxides, carbonyls, Cp compounds and three monofluorides), ωB97M-V is off by a mean of 0.22 eV (2.9%), which passes the limit of 5% that was set beforehand, as do its trends. It had no case like this one, so this counts as unchecked.", "On 36 measured adiabatic electron affinities of transition metals' compounds (mostly oxides and carbonyls, with only two halides), ωB97M-V is off by a mean of 0.20 eV (9.8%), which passes the limit of 12% that was set beforehand, as do its trends. It had no case like this one, so this counts as unchecked.", "On 14 measured vertical detachment energies (two thirds of them of metal halides' closed-shell anions), ωB97M-V is off by a mean of 0.13 eV (2.7%), but that is too few to judge. It gave no value for 1 more. Its mean signed error is -2.0%, and its largest is 0.22 eV. Its differences between related molecules are 17% off, and 5 of the 5 that are clearly not zero have the right sign. The other methods' mean errors are PBE0-D3(BJ) 11.1% on 14, r²SCAN-D4 15.0% on 14, B2GP-PLYP-D3(BJ) 5.4% on 14, CCSD(T) 1.2% on 14.", "On 16 measured thresholds of dissociative ionisation (of halomethanes, three hydrides and three carbonyls), ωB97M-V is off by a mean of 0.25 eV (2.1%), which passes the limit of 3% that was set beforehand, as do its trends. It had no case like this one, so this counts as unchecked.", "Vertical affinities and the other thresholds have no check of their own."], "check_of_the_search": "120 of these molecules, of up to 25 atoms, were drawn at random and calculated again from other starts, with twice the search. Of 63 main-group ones, 59 kept their ionisation energies and adiabatic affinity within 0.05 eV (about 0.5% of an ionisation energy), and in 1 a value changed by over 0.2 eV or only one search found the ion. Of 57 with a transition metal, 54 kept their ionisation energies and adiabatic affinity within 0.05 eV (about 0.5% of an ionisation energy), and in none a value changed by over 0.2 eV or only one search found the ion.", "check_in_a_second_code": "Psi4 1.11 repeated ωB97M-V's single points for 56 small molecules drawn at random, from its own first guess and with no search for the electronic state. Of 99 adiabatic ionisation energies and affinities, 88 agree within 0.02 eV (about 0.2% of an ionisation energy, or 1% of an affinity), and 9 differ by over 0.1 eV. In 8 of those Psi4's total energies are the higher, as they would be if it stopped in a higher state. The median difference is 0.3 meV. ", "doubts": ["Some of these results are doubtful; see the notes after them."], "ionisation": {"vertical_ionisation_energy": {"eV": {"ωB97M-V": 7.86, "PBE0-D3(BJ)": 7.89, "r²SCAN-D4": 7.9, "B2GP-PLYP-D3(BJ)": 7.98, "CCSD(T)": 7.96}, "agreement": "They agree on its sign, and span 0.12 eV (2% of ωB97M-V's).", "of_which_eV": {"spin–orbit": 0.0}}, "adiabatic_ionisation_energy": {"the_ion_is": "rearranged", "eV": {"ωB97M-V": 6.27, "PBE0-D3(BJ)": 6.3, "r²SCAN-D4": 6.74, "B2GP-PLYP-D3(BJ)": 6.14, "CCSD(T)": 6.34}, "agreement": "They agree on its sign, and span 0.60 eV (10% of ωB97M-V's).", "of_which_eV": {"zero-point": 0.21, "spin–orbit": 0.0}}, "the_ion's_relaxation_from_the_neutral's_structure_in_ωB97M-V_eV": -1.81, "the_orbital_that_is_emptied_in_ωB97M-V": {"percent_on": {"Cr 3d": 55, "Cr 4s": 25, "C 2p": 16}, "rms_radius_Å": 1.4, "without_that_electron_it_is_a": "quartet"}, "notes": ["CrMe2⁺ has 1 new C–C contact at a bonding distance (1.53 Å).", "A spectrum is unlikely to show the adiabatic value, since that form is so unlike the neutral, and a barrier may lie between them.", "In the search's def2-SVP, the lowest form with the neutral's bonds is a quartet 2.2 eV higher, which may not be a minimum."]}, "attachment": {"vertical_electron_affinity": {"eV": {"ωB97M-V": 0.31, "PBE0-D3(BJ)": 0.24, "r²SCAN-D4": 0.22, "B2GP-PLYP-D3(BJ)": 0.23, "CCSD(T)": 0.37}, "agreement": "They agree on its sign, and span 0.15 eV (48% of ωB97M-V's).", "of_which_eV": {"spin–orbit": 0.0}}, "adiabatic_electron_affinity": {"eV": {"ωB97M-V": 0.91, "PBE0-D3(BJ)": 0.89, "r²SCAN-D4": 0.76, "B2GP-PLYP-D3(BJ)": 0.95, "CCSD(T)": 0.95}, "agreement": "They agree on its sign, and span 0.19 eV (21% of ωB97M-V's).", "of_which_eV": {"zero-point": 0.08, "spin–orbit": 0.0}}, "anion's_vertical_detachment_energy": {"eV": {"ωB97M-V": 1.37, "PBE0-D3(BJ)": 1.58, "r²SCAN-D4": 1.8, "B2GP-PLYP-D3(BJ)": 1.44, "CCSD(T)": 1.46}, "agreement": "They agree on its sign, and span 0.43 eV (31% of ωB97M-V's).", "of_which_eV": {"spin–orbit": 0.0}}, "the_ion's_relaxation_from_the_neutral's_structure_in_ωB97M-V_eV": -0.53, "the_extra_electron's_orbital_in_the_relaxed_anion_in_ωB97M-V": {"percent_on": {"Cr 3d": 54, "Cr 4s": 42}, "rms_radius_Å": 1.7, "without_that_electron_it_is_a": "quintet"}}, "breaking": {"a_threshold_is": "The least energy that an electron has to bring, for two parts at rest in their lowest forms. An ion can appear later than that, since no barrier or rate of breaking is calculated, and attachment happens only at the molecule's resonances, which aren't calculated either. A negative threshold means that the step gives out energy. To break a bond into neutrals or an ion pair, an electron usually has to excite the molecule first, which can take several eV more than the energy given. Only the breaks that are listed were calculated, and another, such as one within a ligand or the loss of H2 or HX, may need less.", "breaks": [{"parts": [{"species": "CrMe", "name": "methylchromium", "spins": {"CrMe": "sextet", "CrMe⁺": "quintet", "CrMe⁻": "quintet"}, "in_ωB97M-V_eV": {"adiabatic ionisation energy": 7.16, "adiabatic electron affinity": 0.52}}, {"species": "CH3", "name": "methyl radical", "spins": {"CH3": "doublet", "CH3⁺": "singlet", "CH3⁻": "singlet"}, "in_ωB97M-V_eV": {"adiabatic ionisation energy": 9.74, "adiabatic electron affinity": 0.05}}], "thresholds": [{"bond dissociation energy at 0 K": "CrMe2 → CrMe + CH3", "eV": {"ωB97M-V": 2.06, "PBE0-D3(BJ)": 1.94, "r²SCAN-D4": 1.93, "B2GP-PLYP-D3(BJ)": 1.93, "CCSD(T)": 2.1}, "agreement": "They agree on its sign, and span 0.17 eV (8% of ωB97M-V's).", "of_which_eV": {"zero-point": -0.13, "spin–orbit": 0.0}}, {"dissociative ionisation": "e⁻ + CrMe2 → CrMe⁺ + CH3 + 2 e⁻", "eV": {"ωB97M-V": 9.22, "PBE0-D3(BJ)": 9.3, "r²SCAN-D4": 9.46, "B2GP-PLYP-D3(BJ)": 9.15, "CCSD(T)": 9.36}, "agreement": "They agree on its sign, and span 0.31 eV (3% of ωB97M-V's).", "of_which_eV": {"zero-point": -0.13, "spin–orbit": 0.0}, "dissociation_energy_of_CrMe2⁺_into_these_in_ωB97M-V_eV": 2.95}, {"dissociative ionisation": "e⁻ + CrMe2 → CrMe + CH3⁺ + 2 e⁻", "eV": {"ωB97M-V": 11.8, "PBE0-D3(BJ)": 11.93, "r²SCAN-D4": 12.08, "B2GP-PLYP-D3(BJ)": 11.7, "CCSD(T)": 11.91}, "agreement": "They agree on its sign, and span 0.38 eV (3% of ωB97M-V's).", "of_which_eV": {"zero-point": -0.09, "spin–orbit": 0.0}, "dissociation_energy_of_CrMe2⁺_into_these_in_ωB97M-V_eV": 5.53}, {"dissociative attachment": "e⁻ + CrMe2 → CrMe⁻ + CH3", "eV": {"ωB97M-V": 1.54, "PBE0-D3(BJ)": 1.57, "r²SCAN-D4": 1.56, "B2GP-PLYP-D3(BJ)": 1.51, "CCSD(T)": 1.52}, "agreement": "They agree on its sign, and span 0.06 eV (4% of ωB97M-V's).", "of_which_eV": {"zero-point": -0.15, "spin–orbit": 0.0}, "dissociation_energy_of_CrMe2⁻_into_these_in_ωB97M-V_eV": 2.45}, {"dissociative attachment": "e⁻ + CrMe2 → CrMe + CH3⁻", "eV": {"ωB97M-V": 2.01, "PBE0-D3(BJ)": 2.01, "r²SCAN-D4": 2.06, "B2GP-PLYP-D3(BJ)": 1.98, "CCSD(T)": 2.04}, "agreement": "They agree on its sign, and span 0.08 eV (4% of ωB97M-V's).", "of_which_eV": {"zero-point": -0.16, "spin–orbit": 0.0}, "dissociation_energy_of_CrMe2⁻_into_these_in_ωB97M-V_eV": 2.92}, {"ion pair": "e⁻ + CrMe2 → CrMe⁺ + CH3⁻ + e⁻", "eV": {"ωB97M-V": 9.17, "PBE0-D3(BJ)": 9.37, "r²SCAN-D4": 9.59, "B2GP-PLYP-D3(BJ)": 9.2, "CCSD(T)": 9.31}, "agreement": "They agree on its sign, and span 0.42 eV (5% of ωB97M-V's).", "of_which_eV": {"zero-point": -0.16, "spin–orbit": 0.0}}]}], "notes": ["In ωB97M-V the lowest dissociative ionisation here is e⁻ + CrMe2 → CrMe⁺ + CH3 + 2 e⁻, at 9.22 eV. It's the lowest in the other methods too.", "In ωB97M-V the lowest dissociative attachment here is e⁻ + CrMe2 → CrMe⁻ + CH3, at 1.54 eV. It's the lowest in the other methods too."]}, "structures": [{"species": "CrMe2", "spin": "quintet", "⟨S²⟩_in_ωB97M-V": 6.07, "spins_relaxed": ["singlet", "triplet", "quintet"], "starts_relaxed": {"by the learned potential": 30, "by DFT": 3}, "in_ωB97X-D3(BJ)": {"parts": [{"part": "Cr", "count": 1, "Hirshfeld_charge_e": 0.51, "Hirshfeld_spin": 4.01}, {"part": "Me", "count": 2, "distances_Å": {"Cr–C": 2.036}, "Hirshfeld_charge_e": -0.25, "Hirshfeld_spin": -0.01}], "angles_degrees": {"C–Cr–C": [116]}, "zero_point_energy_eV": 1.861, "atoms_Å": "Cr 0.000 0.000 0.000; C -1.248 0.669 -1.463; H -1.506 -0.131 -2.164; H -0.756 1.472 -2.031; H -2.175 1.072 -1.042; C -0.714 -1.499 1.178; H -1.619 -1.190 1.712; H -0.948 -2.392 0.590; H 0.043 -1.775 1.927"}}, {"species": "CrMe2⁺", "spin": "sextet", "⟨S²⟩_in_ωB97M-V": 8.75, "spins_relaxed": ["doublet", "quartet", "sextet"], "starts_relaxed": {"by the learned potential": 22, "by DFT": 4}, "in_ωB97X-D3(BJ)": {"parts": [{"part": "Cr", "count": 1, "Hirshfeld_charge_e": 0.75, "Hirshfeld_spin": 4.86}, {"part": "Me", "count": 1, "distances_Å": {"Cr–C": 2.486}, "Hirshfeld_charge_e": 0.13, "Hirshfeld_spin": 0.09}, {"part": "Me", "count": 1, "distances_Å": {"Cr–C": 2.782}, "Hirshfeld_charge_e": 0.12, "Hirshfeld_spin": 0.06}], "angles_degrees": {"C–Cr–C": [33]}, "zero_point_energy_eV": 2.073, "atoms_Å": "Cr 0.000 0.000 0.000; C 2.360 0.562 -0.546; H 3.271 0.965 -0.987; H 1.795 1.463 -0.239; H 1.862 0.052 -1.391; C 2.685 -0.377 0.624; H 3.228 0.156 1.404; H 1.809 -0.829 1.128; H 3.292 -1.216 0.285"}}, {"species": "CrMe2⁻", "spin": "sextet", "⟨S²⟩_in_ωB97M-V": 8.76, "spins_relaxed": ["doublet", "quartet", "sextet"], "starts_relaxed": {"by the learned potential": 22, "by DFT": 4}, "in_ωB97X-D3(BJ)": {"parts": [{"part": "Cr", "count": 1, "Hirshfeld_charge_e": 0.06, "Hirshfeld_spin": 4.76}, {"part": "Me", "count": 2, "distances_Å": {"Cr–C": 2.195}, "Hirshfeld_charge_e": -0.53, "Hirshfeld_spin": 0.12}], "angles_degrees": {"C–Cr–C": [180]}, "zero_point_energy_eV": 1.782, "atoms_Å": "Cr 0.000 0.000 0.000; C -0.341 1.383 -1.670; H -0.596 0.861 -2.608; H 0.544 2.003 -1.896; H -1.168 2.088 -1.476; C 0.340 -1.384 1.670; H -0.390 -1.250 2.487; H 0.269 -2.442 1.365; H 1.337 -1.262 2.127"}}], "notes_on_the_results": {"doubts": ["In the reference determinant of CCSD(T), CrMe⁻ is a mixture of spins (⟨S²⟩ is 6.49, against 6.00 for a pure quintet), which makes CCSD(T) and B2GP-PLYP-D3(BJ) less sure.", "In ωB97M-V, CrMe2⁺ at the neutral's structure is a mixture of spins (⟨S²⟩ is 4.07, against 3.75 for a pure quartet), and no energy is corrected for that.", "In ωB97M-V, CrMe2⁻ at the neutral's structure is a mixture of spins (⟨S²⟩ is 4.53, against 3.75 for a pure quartet), and no energy is corrected for that."]}, "run_times": ["search over shapes, conformers and spins, with the learned potential OrbMol-v2, 2 runs (5 to 9 atoms): 21 to 22 s each on 4 vCPUs (AMD EPYC).", "ωB97X-D3(BJ) relaxations of a neutral species, with its vibrations, and its single points in four functionals and with spin–orbit coupling, and its ions at that structure, its Hartree–Fock orbitals and its dipole in small fields, in PySCF, 3 runs (4 to 9 atoms): 35 to 776 s each on 4 vCPUs (AMD EPYC).", "CCSD(T) in a quadruple-zeta basis, in PySCF, 9 runs (5 to 9 atoms): 48 to 515 s each on 8 vCPUs (AMD EPYC).", "search over the ions' shapes, conformers and spins, with the learned potential OrbMol-v2, 3 runs (4 to 9 atoms): 19 to 54 s each on 4 vCPUs (AMD EPYC).", "ωB97X-D3(BJ) relaxations of a cation, with its vibrations, and its single points in four functionals and with spin–orbit coupling, in PySCF, 3 runs (4 to 9 atoms): 17 to 267 s each on 4 vCPUs (AMD EPYC).", "ωB97X-D3(BJ) relaxations of an anion, with its vibrations, and its single points in four functionals and with spin–orbit coupling, in PySCF, 3 runs (4 to 9 atoms): 29 to 410 s each on 4 vCPUs (AMD EPYC).", "CCSD(T) in a quadruple-zeta basis, in PySCF, 3 runs (4 atoms): 9 to 14 s each on 4 vCPUs (AMD EPYC)."]}